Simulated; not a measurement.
{"step": "(Cp)* → cyclo[CCHCHCHCH]* + H*", "abbreviations": {"Cp": "cyclopentadienyl, C5H5"}, "face": "MnP-type RhSi(011)", "about": "Part of a network of reactions for the thermal atomic layer deposition of RhSi on itself. The slab was cut from the crystal at rev-vdW-DF2's lattice (a = 5.570, b = 3.107, c = 6.393 Å), and is 7.0 Å thick, with its lowest 50% of atoms held and Si outermost. In rev-vdW-DF2 it had the lowest surface energy of 38 endings of 9 low-index faces that aren't polar, each in its smallest cell, at chemical potentials midway between those of the film's equilibria with its two neighbouring solids. In rev-vdW-DF2's tests of this slab with Cl, CO and an adatom, a finer k-mesh than the energies' moved an energy of adsorption by up to 0.02 eV (1.2%), and more held layers by 0.05 eV (3.8%), where the percentages are of those energies' mean size. The film is taken to be this form of the crystal, though it may grow in another, or be amorphous.", "method": "Plane-wave PAW DFT in our DFT code. rev-vdW-DF2 made the structures and vibrations, from starts that learned potentials proposed, and r²SCAN+rVV10, optB88-vdW and RPBE are single points on those structures. optB88-vdW is close kin to rev-vdW-DF2, so their agreement shows little, and RPBE has no dispersion, so it binds large fragments too weakly. A star marks what is adsorbed. Each fragment is alone in its cell on a clean face, where a film that grows is crowded and rough. Energies are electronic, with no zero-point energy unless they say so. The slab is Rh48Si48, with its lowest 48 atoms held, in a cell of 1.58 nm² by 25 Å, with a dipole correction. Its k-mesh is 2×2 shifted for structures and 2×2 shifted for energies, which are extrapolated from a Gaussian smearing of 0.2 eV. Each energy had a search for lower electronic states. rev-vdW-DF2's also tested for a magnet, and the other methods have spin only where it found one. Wavenumbers are with the slab held still, so by the reduced mass the stretch of a bond to one of its atoms is too low, by up to about half where that atom is much the lighter. Reactants and products are each at their lowest found, and apart, from runs that aren't among those timed here. Atoms count as bonded within 1.22 times the sum of their covalent radii plus 0.1 Å, and hollows of different stacking aren't told apart.", "search": "The learned potential PET-MAD began 18 scans and 40 guesses with the bonds half made, and refined the lowest, which it also tried at 24 other places. Another learned potential climbed from 32 copies of the lowest tops. DFT tried 4 of the lowest paths, and a lower one may exist. Moves between sites and conformers are taken to be faster than the step. One calculator jumped between all these structures, which is the likely cause of any warning on its trajectory's energy.", "known_errors": ["Against 15 barriers of small molecules on Ru, Rh, Ir and NiAl, derived from measurements (three are those of functionals that match molecular beams, one of them RPBE), the mean absolute error was 0.41 eV (46% of the mean size) in rev-vdW-DF2, 0.50 (55%) in r²SCAN+rVV10, 0.35 (39%) in optB88-vdW and 0.16 (18%) in RPBE. On average rev-vdW-DF2 put the 7 from the gas 0.56 eV (77%) too low, the 5 splittings on the surface 0.29 eV (31%) too low and the 3 recombinations 0.28 eV (22%) too high. In rev-vdW-DF2, 29 differences between them of over 0.2 eV (0.87 on average) were 58% off, and 86% had the right sign. So rev-vdW-DF2 missed our pass mark (0.2 eV and 25%, with differences under 50% off and 85% right in sign). RPBE met it. Trends between faces are barely tested. No measured case had a halogen, a precursor or a large ligand, or was on Mo or a silicide.", "A random 162 steps were searched again on PET-MAD alone, about three times as hard and from another seed. In rev-vdW-DF2 its top was over 0.1 eV lower (about 14% of a typical barrier) in 24, and that much higher in 11. Only 10 of the lower ones were converged saddles that lead to the products, and those were at most 0.5 eV lower.", "As a test of the program alone, VASP made r²SCAN+rVV10 single points on the same structures for 1099 steps of smaller fragments without spin. Its barriers differed from our DFT code's by a mean 0.004 eV (0.6% of their mean size), and by at most 0.03."], "outcome": "The top is a saddle that was converged on DFT's forces, with a negative curvature along its mode. DFT relaxations from its two sides gave the structures before and after it. Those could stop at 0.05 eV/Å, so either may be a shelf and no true minimum.", "top_above_the_reactants_eV": {"rev-vdW-DF2": 1.19, "r²SCAN+rVV10": 1.31, "optB88-vdW": 1.27, "RPBE": 1.39, "range": "0.20 eV, 16% of their mean size (0.12 eV without RPBE)"}, "reaction_energy_eV": {"rev-vdW-DF2": 0.29, "r²SCAN+rVV10": 0.2, "optB88-vdW": 0.28, "RPBE": 0.39, "range": "0.19 eV, 66% of their mean size (0.09 eV without RPBE)", "signs": "agree"}, "rates": {"about": "By transition-state theory, at kT/h over the highest in free energy of the top and the two sides, with no tunnelling, diffusion or count of equivalent paths. Where two fragments meet, a constant is per site, and is to be multiplied by both coverages. The adsorbate's atoms vibrate harmonically on a rigid slab, with imaginary modes and those under 50 cm⁻¹ raised to that, which understates the entropy of what is loosely bound.", "°C": [200, 300, 400], "forward": {"rev-vdW-DF2_zero_point_change_to_the_top_eV": -0.16, "rev-vdW-DF2_prefactor_over_the_top_at_300_°C_per_s": "2.9e+12", "log10_rate_constant_per_s": {"rev-vdW-DF2": [1.5, 3.4, 4.8], "r²SCAN+rVV10": [0.2, 2.4, 3.9], "optB88-vdW": [0.6, 2.8, 4.3], "RPBE": [-0.6, 1.7, 3.4], "range": [2.1, 1.7, 1.4], "range_without_RPBE": [1.3, 1.0, 0.9]}}, "backward": {"rev-vdW-DF2_zero_point_change_to_the_top_eV": -0.06, "rev-vdW-DF2_prefactor_over_the_top_at_300_°C_per_s": "9.5e+12", "log10_rate_constant_per_s": {"rev-vdW-DF2": [4.0, 5.6, 6.7], "r²SCAN+rVV10": [1.7, 3.7, 5.1], "optB88-vdW": [3.0, 4.8, 6.0], "RPBE": [2.9, 4.7, 6.0], "range": [2.3, 1.9, 1.6], "range_without_RPBE": [2.3, 1.9, 1.6]}}}, "in_rev-vdW-DF2": {"apart": {"(Cp)*": "C to 1 Si", "cyclo[CCHCHCHCH]*": "C to 1 Rh and 1 Si; C to 1 Si", "H*": "H to 1 Si"}, "along_the_path": {"before": {"eV_against_the_top_on_the_structures_mesh": -1.11, "parting_C3–H4_Å": 1.09, "bonded": "C to 1 Si"}, "top": {"eV_against_the_top_on_the_structures_mesh": 0.0, "parting_C3–H4_Å": 1.78, "bonded": "C to 2 Rh; H to 1 Rh; C to 1 Si"}, "after": {"eV_against_the_top_on_the_structures_mesh": -0.09, "parting_C3–H4_Å": 2.5, "bonded": "C to 2 Rh; H to 1 Rh and 1 Si; C to 1 Si"}}, "at_the_top": {"bonds_to_the_slab_Å": {"C3–Rh(s)": [2.13, 2.28], "H4–Rh(s)": [1.61], "C5–Si(s)": [2.03]}, "own_bonds_Å": {"C1–C3": 1.43, "C3–C5": 1.51, "C5–C7": 1.45, "C1–C9": 1.42, "C7–C9": 1.38}, "bader_charge_e": -0.59, "bader_charges_e": {"C1": -0.05, "C3": -0.21, "C5": -0.47, "C7": -0.04, "C9": -0.04}, "work_function_eV": {"clean": 4.84, "with_it": 4.46}, "d_band_centre_of_the_bonded_atoms_when_clean_eV": -2.07, "largest_move_of_a_slab_atom_Å": 0.37, "wavenumbers_cm-1": "545i 86 115 200 205 261 313 340 564 607 746 798 807 838 840 903 949 1008 1054 1086 1164 1218 1311 1375 1460 1873 3035 3074 3110 3128", "structure_Å": "C1 0.00 0.00 1.87; H2 0.20 1.06 1.71; C3 -1.00 -0.73 1.16; H4 -2.47 0.25 1.43; C5 -0.97 -2.11 1.78; H6 -1.92 -2.64 1.95; C7 0.02 -2.06 2.83; H8 0.27 -2.90 3.48; C9 0.62 -0.82 2.85; H10 1.44 -0.51 3.49; Rh(s) 0.14 -0.78 -0.82; Rh(s) -2.40 0.16 -0.18; Si(s) -0.15 -3.06 0.18"}}, "run_times": ["a search for a fragment's poses with the learned potential PET-MAD (106 atoms): 732 s on 16 vCPUs (AMD EPYC).", "a search for a step's saddles with the learned potential PET-MAD (106 atoms): 1,045 s on 16 vCPUs (AMD EPYC).", "rev-vdW-DF2 search for a saddle and its ends in our DFT code, with the learned potential PET-MAD choosing the steps, 2 runs (106 atoms): 643 to 1,775 s each on 16 vCPUs (AMD EPYC).", "rev-vdW-DF2 relaxation of a slab in our DFT code (96 atoms): 34 s on 16 vCPUs (AMD EPYC).", "rev-vdW-DF2 single point on a slab in our DFT code, with a search for lower electronic states, 3 runs (96 to 106 atoms): 30 to 378 s each on 16 vCPUs (AMD EPYC).", "r²SCAN+rVV10 single point on a slab in our DFT code, with a search for lower electronic states, 2 runs (96 to 106 atoms): 138 to 154 s each on 16 vCPUs (AMD EPYC).", "optB88-vdW single point on a slab in our DFT code, with a search for lower electronic states, 2 runs (96 to 106 atoms): 26 to 40 s each on 16 vCPUs (AMD EPYC).", "RPBE single point on a slab in our DFT code, with a search for lower electronic states, 2 runs (96 to 106 atoms): 19 to 45 s each on 16 vCPUs (AMD EPYC, Intel Xeon).", "searches for saddles and their ends with a learned potential, and not DFT (106 atoms): 31 s on one shared H100.", "rev-vdW-DF2 force constants of an adsorbate by finite differences in our DFT code, 2 runs (106 atoms): 597 to 1,913 s each on 16 vCPUs (AMD EPYC, Intel Xeon)."]}